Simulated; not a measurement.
{"step": "CH3CO* + O* → CH2CO* + OH*", "face": "Mo(110)", "about": "Part of a network of reactions for the thermal atomic layer deposition of Mo on itself. The slab was cut from the crystal at rev-vdW-DF2's lattice (a = 3.149 Å), and is 6.7 Å thick, with its lowest 50% of atoms held. In rev-vdW-DF2's tests of this slab with Cl, CO and an adatom, a finer k-mesh than the energies' moved an energy of adsorption by up to 0.03 eV (1.5%), a wider cell (where the site was the same) by 0.02 eV (0.8%), and more held layers by 0.02 eV (0.9%), where the percentages are of those energies' mean size. ", "method": "Plane-wave PAW DFT in our DFT code. rev-vdW-DF2 made the structures and vibrations, from starts that learned potentials proposed, and r²SCAN+rVV10, optB88-vdW and RPBE are single points on those structures. optB88-vdW is close kin to rev-vdW-DF2, so their agreement shows little, and RPBE has no dispersion, so it binds large fragments too weakly. A star marks what is adsorbed. Each fragment is alone in its cell on a clean face, where a film that grows is crowded and rough. Energies are electronic, with no zero-point energy unless they say so. The slab is Mo64, with its lowest 32 atoms held, in a cell of 1.12 nm² by 22.5 Å, with a dipole correction. Its k-mesh is 2×2 shifted for structures and 3×3 for energies, which are extrapolated from a Gaussian smearing of 0.2 eV. Each energy had a search for lower electronic states. rev-vdW-DF2's also tested for a magnet, and the other methods have spin only where it found one. Wavenumbers are with the slab held still, so by the reduced mass the stretch of a bond to one of its atoms is too low, by up to about half where that atom is much the lighter. Reactants and products are each at their lowest found, and apart, from runs that aren't among those timed here. Atoms count as bonded within 1.22 times the sum of their covalent radii plus 0.1 Å, and hollows of different stacking aren't told apart.", "search": "The learned potential PET-MAD began 18 scans and 40 guesses with the bonds half made, and refined the lowest, which it also tried at 24 other places. Another learned potential climbed from 32 copies of the lowest tops. DFT tried 2 of the lowest paths, and a lower one may exist. Moves between sites and conformers are taken to be faster than the step. One calculator jumped between all these structures, which is the likely cause of any warning on its trajectory's energy.", "known_errors": ["Against 15 barriers of small molecules on Ru, Rh, Ir and NiAl, derived from measurements (three are those of functionals that match molecular beams, one of them RPBE), the mean absolute error was 0.41 eV (46% of the mean size) in rev-vdW-DF2, 0.50 (55%) in r²SCAN+rVV10, 0.35 (39%) in optB88-vdW and 0.16 (18%) in RPBE. On average rev-vdW-DF2 put the 7 from the gas 0.56 eV (77%) too low, the 5 splittings on the surface 0.29 eV (31%) too low and the 3 recombinations 0.28 eV (22%) too high. In rev-vdW-DF2, 29 differences between them of over 0.2 eV (0.87 on average) were 58% off, and 86% had the right sign. So rev-vdW-DF2 missed our pass mark (0.2 eV and 25%, with differences under 50% off and 85% right in sign). RPBE met it. Trends between faces are barely tested. No measured case had a halogen, a precursor or a large ligand, or was on Mo or a silicide.", "A random 162 steps were searched again on PET-MAD alone, about three times as hard and from another seed. In rev-vdW-DF2 its top was over 0.1 eV lower (about 14% of a typical barrier) in 24, and that much higher in 11. Only 10 of the lower ones were converged saddles that lead to the products, and those were at most 0.5 eV lower.", "As a test of the program alone, VASP made r²SCAN+rVV10 single points on the same structures for 1099 steps of smaller fragments without spin. Its barriers differed from our DFT code's by a mean 0.004 eV (0.6% of their mean size), and by at most 0.03."], "outcome": "The top is a saddle that was converged on DFT's forces, with a negative curvature along its mode. DFT relaxations from its two sides gave the structures before and after it. Those could stop at 0.05 eV/Å, so either may be a shelf and no true minimum.", "top_above_the_reactants_eV": {"rev-vdW-DF2": 1.39, "r²SCAN+rVV10": 1.44, "optB88-vdW": 1.47, "RPBE": 1.52, "range": "0.13 eV, 9% of their mean size (0.08 eV without RPBE)"}, "reaction_energy_eV": {"rev-vdW-DF2": 0.9, "r²SCAN+rVV10": 0.9, "optB88-vdW": 0.92, "RPBE": 0.99, "range": "0.09 eV, 10% of their mean size (0.02 eV without RPBE)", "signs": "agree"}, "rates": {"about": "By transition-state theory, at kT/h over the highest in free energy of the top and the two sides, with no tunnelling, diffusion or count of equivalent paths. Where two fragments meet, a constant is per site, and is to be multiplied by both coverages. The adsorbate's atoms vibrate harmonically on a rigid slab, with imaginary modes and those under 50 cm⁻¹ raised to that, which understates the entropy of what is loosely bound.", "°C": [200, 300, 400], "forward": {"rev-vdW-DF2_zero_point_change_to_the_top_eV": -0.12, "rev-vdW-DF2_prefactor_over_the_top_at_300_°C_per_s": "1.3e+12", "log10_rate_constant_per_s": {"rev-vdW-DF2": [-1.4, 1.0, 2.7], "r²SCAN+rVV10": [-1.9, 0.5, 2.3], "optB88-vdW": [-2.3, 0.3, 2.0], "RPBE": [-2.8, -0.2, 1.7], "range": [1.4, 1.2, 1.0], "range_without_RPBE": [0.9, 0.7, 0.7]}}, "backward": {"rev-vdW-DF2_zero_point_change_to_the_top_eV": -0.12, "rev-vdW-DF2_prefactor_over_the_top_at_300_°C_per_s": "3.4e+12", "log10_rate_constant_per_s": {"rev-vdW-DF2": [8.5, 9.2, 9.7], "r²SCAN+rVV10": [8.0, 8.8, 9.4], "optB88-vdW": [7.8, 8.7, 9.2], "RPBE": [8.2, 8.9, 9.5], "range": [0.7, 0.5, 0.5], "range_without_RPBE": [0.7, 0.5, 0.5]}}}, "in_rev-vdW-DF2": {"apart": {"CH3CO*": "C to 3 Mo; O to 2 Mo", "O*": "O to 3 Mo", "CH2CO*": "C to 1 Mo; C to 3 Mo; O to 2 Mo", "OH*": "O to 3 Mo"}, "along_the_path": {"before": {"eV_against_the_top_on_the_structures_mesh": -1.29, "parting_C1–H4_Å": 1.1, "forming_H4–O7_Å": 3.02, "bonded": "C to 3 Mo; O to 2 Mo; O to 3 Mo"}, "top": {"eV_against_the_top_on_the_structures_mesh": 0.0, "parting_C1–H4_Å": 1.49, "forming_H4–O7_Å": 1.21, "bonded": "C to 1 Mo; H to 1 Mo; C to 3 Mo; O to 2 Mo; O to 3 Mo"}, "after": {"eV_against_the_top_on_the_structures_mesh": -0.39, "parting_C1–H4_Å": 2.73, "forming_H4–O7_Å": 0.97, "bonded": "C to 1 Mo; C to 3 Mo; O to 2 Mo; O to 3 Mo"}}, "at_the_top": {"bonds_to_the_slab_Å": {"C1–Mo(s)": [2.44], "H4–Mo(s)": [2.07], "C5–Mo(s)": [2.1, 2.38, 2.51], "O6–Mo(s)": [2.11, 2.21], "O7–Mo(s)": [2.07, 2.08, 2.32]}, "own_bonds_Å": {"C1–H2": 1.11, "C1–H3": 1.09, "C1–C5": 1.46, "C5–O6": 1.39, "H4–O7": 1.21}, "bader_charge_e": -1.94, "bader_charges_e": {"C1": -0.29, "H2": 0.06, "H3": 0.05, "H4": 0.41, "C5": 0.02, "O6": -1.07, "O7": -1.12}, "work_function_eV": {"clean": 4.84, "with_it": 4.63}, "d_band_centre_of_the_bonded_atoms_when_clean_eV": -0.21, "largest_move_of_a_slab_atom_Å": 0.17, "wavenumbers_cm-1": "1345i 183 205 255 316 339 359 389 433 532 586 618 857 926 1036 1138 1151 1378 1436 2924 3073", "structure_Å": "C1 0.00 0.00 2.48; H2 0.30 0.75 3.23; H3 -0.15 -0.99 2.91; H4 1.40 0.21 2.01; C5 -1.03 0.48 1.57; O6 -1.43 1.81 1.67; O7 2.38 0.59 1.40; Mo(s) 0.68 -0.39 0.17; Mo(s) -2.04 -0.48 0.01; Mo(s) -0.21 2.27 0.01; Mo(s) -2.93 2.22 0.11; Mo(s) 2.45 2.19 0.08; Mo(s) 3.53 -0.45 0.04"}}, "run_times": ["a search for a fragment's poses with the learned potential PET-MAD (70 atoms): 268 s on 16 vCPUs (AMD EPYC).", "a search for a step's saddles with the learned potential PET-MAD (71 atoms): 585 s on 16 vCPUs (AMD EPYC).", "rev-vdW-DF2 search for a saddle and its ends in our DFT code, with the learned potential PET-MAD choosing the steps (71 atoms): 732 s on 16 vCPUs (AMD EPYC).", "rev-vdW-DF2 relaxation of a slab in our DFT code (64 atoms): 29 s on 16 vCPUs (AMD EPYC).", "rev-vdW-DF2 single point on a slab in our DFT code, with a search for lower electronic states, 3 runs (64 to 71 atoms): 19 to 358 s each on 16 vCPUs (AMD EPYC).", "r²SCAN+rVV10 single point on a slab in our DFT code, with a search for lower electronic states, 2 runs (64 to 71 atoms): 123 to 179 s each on 16 vCPUs (AMD EPYC).", "optB88-vdW single point on a slab in our DFT code, with a search for lower electronic states, 2 runs (64 to 71 atoms): 37 to 78 s each on 16 vCPUs (AMD EPYC).", "RPBE single point on a slab in our DFT code, with a search for lower electronic states, 2 runs (64 to 71 atoms): 32 to 65 s each on 16 vCPUs (AMD EPYC).", "searches for saddles and their ends with a learned potential, and not DFT (71 atoms): 14 s on one shared H100.", "rev-vdW-DF2 force constants of an adsorbate by finite differences in our DFT code, 2 runs (71 atoms): 354 to 456 s each on 16 vCPUs (AMD EPYC)."]}